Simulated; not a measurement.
{"formula": "SnTa3S8", "space_group": "P6_3mc", "property": "relaxed structure and formation energy", "method": {"name": "r²SCAN", "program": "dft", "known_error": "On compounds other than oxides and halides in our tests, it missed measured formation enthalpies by 0.06 eV per atom and volumes by 1.6% on average. Its competing phases and elements may have used any of our builds. Put on one zero, their energies agreed within 0.13 meV per atom in nine of ten, but about one magnetic run in fifty ended in another state."}, "notes": ["The values with spin–orbit coupling rest on a further run, with no atom moved. All the others leave it out.", "The hull is built from a list of measured and predicted phases of these elements, in the same method. Most of those were relaxed by a learned potential and then loosely by DFT, which in a few left the potential's cell as it was.", "In our tests the cohesive energies of 22 transition metals missed by 0.4 eV per atom on average, and a compound carries its elements' errors in proportion.", "The states at the Fermi level are averaged over about 0.1 eV.", "A label such as S1 counts that element's sites, in the structure's order.", "The formation energy is relative to grey Sn, bcc Ta and orthorhombic S₈.", "Our list of phases has no other structure of this formula, so none was compared."], "values": {"formation_energy_eV_per_atom": -0.963, "energy_above_hull_meV_per_atom": 59, "cohesive_energy_eV_per_atom": 5.19, "band_gap_eV": 0.0, "states_at_fermi_level_per_eV_per_atom": 0.35, "unenhanced_sommerfeld_coefficient_mJ_per_K2_per_mol_of_atoms": 0.82, "density_g_per_cm3": 5.65, "volume_Å3_per_atom": 22.47, "magnetic_order": "none", "formation_energy_with_spin_orbit_eV_per_atom": -0.958, "band_gap_with_spin_orbit_eV": 0.0, "states_at_fermi_level_with_spin_orbit_per_eV_per_atom": 0.35, "dimensions_of_bonding": 3, "is_polar": true, "nearest_neighbours_Å": {"Ta–S": 2.4, "Sn–S": 2.64}, "neighbours": {"Sn": "6 S (3 at 2.64 and 3 at 2.79 Å) [SnS₆ octahedron, angles 81 to 98°]", "Ta": "6 S (2 at 2.40 and 4 at 2.49 Å) [TaS₆ octahedron]", "S1": "3 Ta at 2.49 Å", "S2": "3 Ta at 2.49 Å", "S3": "2 Ta at 2.40 Å (92° apart) and 1 Sn at 2.79 Å", "S4": "2 Ta at 2.49 Å and 1 Sn at 2.64 Å"}, "shortest_distances_of_other_pairs_Å": {"Ta–Ta": 3.46, "Sn–Ta": 3.76}, "lowest_mixture_of_other_formulas": [{"formula": "TaS2", "space_group": "P6_3/mmc", "share_of_atoms": 0.75, "formation_energy_eV_per_atom": -1.2, "structure_is_from": "the Materials Project"}, {"formula": "SnS2", "space_group": "P-3m1", "share_of_atoms": 0.25, "formation_energy_eV_per_atom": -0.492, "structure_is_from": "the Materials Project"}], "energy_above_that_mixture_meV_per_atom": 59}, "structure": {"cell": {"a": 6.99, "c": 12.741}, "sites": [["Sn", "2b", "1/3", "2/3", 0], ["Ta", "6c", 0.1651, 0.8349, 0.2479], ["S", "2a", 0, 0, 0.1307], ["S", "2b", "1/3", "2/3", 0.3607], ["S", "6c", 0.1602, 0.8398, 0.856], ["S", "6c", 0.5011, 0.4989, 0.6344]], "relaxed_in": "r²SCAN", "before_relaxation": {"source": "a calculated one from the Alexandria database", "space_group": "P6_3mc", "cell": {"a": 6.985, "c": 13.452}, "sites": [["Sn", "2b", "1/3", "2/3", 0], ["Ta", "6c", 0.1646, 0.8354, 0.2369], ["S", "2a", 0, 0, 0.1239], ["S", "2b", "1/3", "2/3", 0.3443], ["S", "6c", 0.1622, 0.8378, 0.839], ["S", "6c", 0.4998, 0.5002, 0.6286]]}}, "notes_on_the_results": {"notes": ["DFT reaches this structure both by itself and after a learned potential has taken the relaxation's first steps. No distortion of lower symmetry was looked for, except any that an order of spins or orbitals brings, so the crystal may be unstable against one.", "Through its 6 S, Sn shares edges with 3 Ta, and corners with 6 Ta. Through its 6 S, Ta shares edges with 1 Sn and 4 Ta, and corners with 2 Sn.", "No lower state came from starting with parallel or opposed spins."]}, "run_times": {"relaxation_and_ground_state": ["The learned potential PET-MAD, first guess at the structure, which DFT may not use (24 atoms): 13 s on 4 vCPUs (AMD EPYC).", "r²SCAN single point, 4 runs (24 atoms): from 30 s (75 k-points, light settings) to 52 s (32 k-points, spin-polarised) on 4 vCPUs (Intel Xeon), summing to 2.7 min.", "r²SCAN single point, 9 runs: from 9 s (24 atoms, 75 k-points, spin-polarised, light settings) to 35 s (48 atoms, 54 k-points, spin-polarised, light settings) on 16 vCPUs (AMD EPYC), summing to 2.5 min.", "r²SCAN relaxation, 2 runs (24 atoms): 14 s (32 k-points, 6 steps) and 15 s (81 k-points, 7 steps) on 16 vCPUs (AMD EPYC).", "r²SCAN single point with band energies (24 atoms, 108 k-points, bands at 64 k-points): 18 s on 16 vCPUs (AMD EPYC).", "r²SCAN single point with density of states (24 atoms, 75 k-points, 600-point k-mesh for the density of states): 15 s on 16 vCPUs (AMD EPYC).", "r²SCAN+SOC single point with density of states (24 atoms, 75 k-points, 600-point k-mesh for the density of states): 57 s on 16 vCPUs (AMD EPYC).", "Together these used 84 vCPU-minutes."]}}